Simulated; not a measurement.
{"formula": "NiIr2Cu", "space_group": "P4mm", "property": "magnetic ground state among collinear orders", "method": {"name": "r²SCAN", "program": "dft", "known_error": "On metals of V to Ni other than oxides and halides in our tests, it told rightly whether a magnet has a net moment or is an antiferromagnet in 82 of 96, made strong magnets' net moments 14% too large on average, and gave moments to 13 of 22 that have no magnetic order. Its competing phases and elements may have used any of our builds. Put on one zero, their energies agreed within 0.13 meV per atom in nine of ten, but about one magnetic run in fifty ended in another state."}, "notes": ["The moments are spins alone, and a site's is that within a sphere whose radius is about 0.4 of its atom's shortest bond.", "A label such as Ir1 counts that element's sites, in the structure's order.", "The values with spin–orbit coupling rest on a further run, with no atom moved and the spins started along c. All the others leave it out.", "Moments that are too large can reverse the polarisation's sign, as they do in iron.", "In our tests r²SCAN made most magnetic metals' net moments too large, a few by over half. A weak moment can be several times too large, and even a large one may not be real."], "caution": "Some of these results are doubtful; see the notes after them.", "structure": {"cell": {"a": 2.7, "c": 6.968}, "sites": [["Ni", "1a", 0, 0, 0], ["Ir", "1a", 0, 0, 0.488], ["Ir", "1b", 0.5, 0.5, 0.7534], ["Cu", "1b", 0.5, 0.5, 0.2271]], "relaxed_in": "r²SCAN", "starting_structure": "a calculated one from the Alexandria database"}, "values": {"magnetic_order": "ferromagnetic", "kind_of_order_is_decided_in_this_method": false, "net_moment_μB_per_formula_unit": 0.51, "magnetisation_T": 0.12, "site_moments_μB": {"Ni": 0.48, "Ir1": -0.06, "Ir2": 0.12}, "spin_polarisation_at_fermi_level_percent": -17, "with_spin_orbit": {"sizes_of_spin_moments_μB": {"Ni": 0.44}, "net_spin_moment_μB_per_formula_unit": 0.47}, "without_it_on_the_same_k_points": {"sizes_of_spin_moments_μB": {"Ni": 0.46}, "net_spin_moment_μB_per_formula_unit": 0.49}, "list_of_orders": [{"order": "parallel spins", "energy_meV_per_magnetic_atom": 0}, {"order": "spins opposed in all of the Ni–Ni pairs at 6.97 Å", "energy_meV_per_magnetic_atom": 0.1}, {"order": "no moments", "energy_meV_per_magnetic_atom": 7.1}]}, "ground_state": {"method": "r²SCAN", "program": "dft", "energy_above_hull_meV_per_atom": 74}, "notes_on_the_results": {"notes": ["By their coarse meshes of k-points, the list's energies can be several meV off.", "The polarisation is averaged over about 0.1 eV, and is negative since it favours the minority spin.", "The magnetic order is undecided, since the lowest states are too close to rank with confidence. One of them has opposed spins and no net moment, and the values are for another. DFT often gives a metal weak moments that the real one lacks, so this one's may not be real.", "This is the lowest state found from nine collinear starts. The list's distances and energies, per Ni, are from rougher runs with fewer k-points, on the structure relaxed from parallel spins. With the full k-points, and relaxed only where that promised a gain, the best other state lies 1.7 meV per Ni higher."]}}